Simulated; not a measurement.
{"formula": "LiScGeO4", "space_group": "Pnma", "property": "effective masses", "method": {"name": "r²SCAN without spin–orbit coupling or phonons, as the bare bands' conductivity masses, averaged over each edge's carriers at 300 K", "program": "The DFT code and BoltzTraP2 26.3.1", "known_error": "In our tests against HSE06 with spin–orbit coupling, r²SCAN's mean masses were 8% off for the electrons of 12 semiconductors and 13% off for the holes of nine, which were mostly too light."}, "notes": ["A carrier's mass is the harmonic mean over directions.", "The distance to the next band is the least at one k-point, among the states within 0.1 eV of the edge.", "Coordinates of k are in the reciprocal axes of the conventional cell.", "The remaining notes are on the crystal's structure and ground state.", "The gap in r²SCAN is typically 20 to 30% too narrow, by our tests."], "structure": {"cell": {"a": 10.653, "b": 5.992, "c": 4.963}, "sites": [["Li", "4a", 0, 0, 0], ["Sc", "4c", 0.2285, 0.25, 0.4966], ["Ge", "4c", 0.4105, 0.25, 0.052], ["O", "4c", 0.0585, 0.25, 0.2982], ["O", "4c", 0.4037, 0.25, 0.7047], ["O", "8d", 0.1723, 0.5296, 0.7155]], "relaxed_in": "r²SCAN", "starting_structure": "a calculated one from the Materials Project"}, "values": {"electron_mass_mₑ": 0.67, "electron_masses_by_direction_mₑ": {"along a": 0.6, "along b": 0.63, "along c": 0.8}, "electron_density_of_states_mass_mₑ": 0.64, "effective_density_of_conduction_states_at_300_K_per_cm3": 1.3e+19, "conduction_bottom_at": "Γ", "distance_to_the_next_conduction_band_eV": 0.41, "hole_mass_mₑ": 2.6, "hole_masses_by_direction_mₑ": {"along b": 1.1, "along c": 8.2, "along a": 11}, "hole_density_of_states_mass_mₑ": 5.1, "effective_density_of_valence_states_at_300_K_per_cm3": 2.9e+20, "valence_top_at": "near k = (0.34, 0, 0)", "distance_to_the_next_valence_band_eV": 0.0}, "ground_state": {"method": "r²SCAN", "program": "dft", "energy_above_hull_meV_per_atom": 5, "magnetic_order": "none"}, "notes_on_the_results": {"notes": ["The valence band comes within 0.02 eV of its top at Γ too."]}, "run_times": {"this_property": ["r²SCAN single point with band energies, 5 runs (28 atoms, 36 k-points): from 9 s (bands at 42 k-points) to 30 s (bands at 320 k-points) on 16 vCPUs (AMD EPYC), summing to 97 s.", "r²SCAN single point with band energies (28 atoms, 36 k-points, bands at 1 k-point): 11 s on 4 vCPUs (AMD EPYC).", "BoltzTraP2, band interpolation and Boltzmann transport (28 atoms, 8 bands, 423 irreducible k-points): 7 s on 4 vCPUs (AMD EPYC).", "Together these used 27 vCPU-minutes."]}}